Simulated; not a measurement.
{"formula": "SrCu6Sn6", "space_group": "Immm", "property": "Bader charges", "method": {"name": "r²SCAN, with Bader's analysis of the density", "program": "our DFT code", "known_error": "In our tests on over 100 crystals, our DFT code's and VASP's mean charges of an element differed by 0.01 e in the median, and by about 0.3 e at most, in perchlorates, where our DFT code's match a calculation with all the electrons."}, "notes": ["Sites are numbered by element in the order of the structure's list, and are given only where an element's atoms differ by 0.05 e or more.", "A Bader charge is not an oxidation state: in a salt it's usually smaller, and in an alloy it also counts how the atoms share the space.", "Our own script averages the atoms' charges, and gives any maximum of the density on a bond between two like atoms of a non-metal or metalloid to those atoms.", "Electrons between the atoms, as in an electride, count as an atom's unless the density has a maximum there.", "The values leave out spin–orbit coupling.", "The remaining notes are on the crystal's structure and ground state.", "r²SCAN puts grey tin, the reference for Sn, about 0.1 eV per atom too far below white tin, the metal (against the real difference in Mehl et al., arXiv:2010.07168). So a metal's formation energy can be about 0.1 eV too high for each Sn atom, as our fit to measured intermetallics also finds, with a wide scatter. That changes its energy above the hull only where elemental Sn is a competing phase."], "structure": {"cell": {"a": 5.618, "b": 9.035, "c": 9.673}, "sites": [["Sr", "2a", 0, 0, 0], ["Cu", "4h", 0, 0.252, 0.5], ["Cu", "8k", 0.25, 0.25, 0.25], ["Sn", "4g", 0, 0.3413, 0], ["Sn", "4i", 0, 0, 0.3389], ["Sn", "4j", 0.5, 0, 0.1721]], "relaxed_in": "r²SCAN", "starting_structure": "a calculated one from the Alexandria database"}, "values": {"mean_charges_e": {"Sr": 1.25, "Cu": -0.13, "Sn": -0.08}, "charges_of_unlike_sites_e": {"Sn1": -0.11, "Sn2": 0.04, "Sn3": -0.17}, "mean_basin_volumes_Å3": {"Sr": 17.6, "Cu": 14.8, "Sn": 23.2}}, "ground_state": {"method": "r²SCAN", "program": "our DFT code", "energy_above_hull_meV_per_atom": 137, "magnetic_order": "none"}, "run_times": {"this_property": ["Our DFT code, r²SCAN single point with Bader charges (13 atoms, 360 k-points): 41 s on 16 vCPUs (Intel Xeon)."]}}